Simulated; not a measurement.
{"formula": "C8H14N6S2Zn", "space_group": "P-1", "property": "refractive index and optical absorption", "method": {"name": "r²SCAN+rVV10 by independent particles, moved to HSE06's gap, without excitons, local fields, phonons or spin–orbit coupling", "program": "dft", "known_error": "In our tests on three crystals of molecules or rare-gas atoms the refractive index was 6 to 9% too high, partly because their relaxed cells are denser than the measured ones."}, "notes": ["Local fields, which are strong in a molecule or a molecular ion, would lower the index most along its bonds, and can halve the birefringence.", "The onsets rest on HSE06's gap, which is too narrow in such crystals, and leave out excitons, which lower a real edge and so take back much of that error, or reverse it. In our two tests, that gap lay 0.3 and 0.4 eV above the measured edge of absorption.", "Coordinates of k are in the reciprocal axes of the conventional cell."], "caution": "The crystal's structure or ground state is in some doubt; see the notes after the results.", "values": {"refractive_index_at_long_wavelengths": 1.96, "electronic_permittivity": 3.84, "refractive_index_at_589_nm": 2.19, "refractive_index_at_589_nm_by_polarisation": {"at 47° from c": 1.67, "at 46° from b": 2.08, "at 40° from a": 2.69}, "birefringence_at_long_wavelengths": 0.591, "birefringence_at_589_nm": 1.019, "abbe_number": null, "onset_of_direct_absorption_at_1_per_μm_eV": 2.66, "onset_above_band_gap_eV": 0.16, "onset_of_direct_absorption_at_10_per_μm_eV": 2.66, "direct_absorption_at_589_nm_per_μm": 0, "efficiency_of_an_ideal_solar_cell_0.5_μm_thick_by_direct_absorption_percent": 8.5}, "structure": {"cell": {"a": 7.24, "b": 9.646, "c": 9.896, "alpha": 98.47, "beta": 106.35, "gamma": 105.65}, "sites": [["Zn", "2i", 0.0555, 0.3654, 0.0632], ["C", "2i", 0.0639, 0.8847, 0.1793], ["C", "2i", 0.1267, 0.1099, 0.9207], ["C", "2i", 0.1688, 0.9838, 0.3278], ["C", "2i", 0.2238, -0.0025, 0.8873], ["C", "2i", 0.2681, 0.7247, 0.6312], ["C", "2i", 0.3105, 0.2472, 0.6481], ["C", "2i", 0.3805, 0.6829, 0.1403], ["C", "2i", 0.4024, 0.3124, 0.2712], ["N", "2i", 0.1384, 0.7881, 0.1283], ["N", "2i", 0.2005, 0.2094, 0.0432], ["N", "2i", 0.3202, 0.7819, 0.2071], ["N", "2i", 0.3713, 0.2188, 0.1477], ["N", "2i", 0.424, 0.6611, 0.6196], ["N", "2i", 0.4377, 0.3287, 0.7944], ["H", "2i", 0.1113, 0.8932, 0.8176], ["H", "2i", 0.0983, 0.067, 0.3492], ["H", "2i", 0.1364, 0.6731, 0.5324], ["H", "2i", 0.1836, 0.2893, 0.6155], ["H", "2i", 0.1684, 0.9172, 0.4084], ["H", "2i", 0.2236, 0.7041, 0.7248], ["H", "2i", 0.2515, 0.1284, 0.6408], ["H", "2i", 0.3083, 0.9772, 0.9882], ["H", "2i", 0.3343, 0.0374, 0.8339], ["H", "2i", 0.3286, 0.039, 0.343], ["H", "2i", 0.3213, 0.8448, 0.6431], ["H", "2i", 0.3963, 0.2622, 0.5736], ["H", "2i", 0.3966, 0.5877, 0.5256], ["H", "2i", 0.3971, 0.4072, 0.8475], ["S", "2i", 0.2398, 0.5567, 0.9684], ["S", "2i", 0.2315, 0.3992, 0.3083]], "relaxed_in": "r²SCAN+rVV10", "starting_structure": "a measured one from the Crystallography Open Database"}, "ground_state": {"method": "r²SCAN+rVV10", "program": "dft", "energy_above_hull_meV_per_atom": 213, "magnetic_order": "none"}, "notes_on_the_results": {"notes": ["Every transition is moved up by 0.69 eV, which makes the least direct gap 2.66 eV, as in HSE06. The band gap in HSE06 is 2.50 eV, and without phonons nothing is absorbed between the two.", "The transition across r²SCAN+rVV10's least direct gap, at a point near k = (0.34, 0.19, −0.35), is weak: its Kane energy 2|p|²/m is 0.64 eV, as a mean over polarisations. The first transition at that point whose mean Kane energy is 1 eV or more lies 2.14 eV higher. But absorption is strong just above that gap, so the transition across the least direct gap doesn't describe the edge.", "The polarisations' onsets lie close together: their spread, from where one reaches 1 per μm to where all do, is 0.06 eV.", "Up to 10 eV, the mean ε₂, smoothed by 0.1 eV, has peaks of 6.9 at 2.8 eV, 2.1 at 4.0 eV, 1.8 at 4.8 eV and 2.8 at 6.7 eV.", "The mean index rises by 0.5697 from 656 to 486 nm, for an Abbe number of 2.1, which doesn't count, since the crystal absorbs at or near those wavelengths.", "Sunlight (AM1.5G) offers 6.2 mA/cm² above the band gap of 2.50 eV, of which a film 500 nm thick on a mirror, with no reflection at its front, absorbs 4.2 by direct transitions. With only the radiative loss of a perfect absorber with that gap, a film's efficiency would be 8.5%.", "The remaining notes are on the crystal's structure and ground state.", "Its volume ends 5% smaller than in the measured structure from which it began. The calculation leaves out thermal and zero-point expansion.", "In our tests on crystals of molecules, so narrow a gap in r²SCAN+rVV10 was typically 25 to 40% narrower than HSE06's, which may itself be too narrow."]}, "run_times": {"this_property": ["HSE06 single point with band energies (62 atoms, 18 k-points, bands at 8 k-points): 37 s on 32 vCPUs (AMD EPYC).", "r²SCAN+rVV10 single point with independent-particle optics (62 atoms, 36 k-points, 250 bands, k·p interpolation between the k-points): 49 s on 16 vCPUs (AMD EPYC).", "r²SCAN+rVV10 single point with independent-particle optics (62 atoms, 36 k-points, 1 k-point for the optics, 81 empty bands): 58 s on 16 vCPUs (Intel Xeon).", "Together these used 48 vCPU-minutes."]}}